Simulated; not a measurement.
{"formula": "MgTi2O5", "space_group": "Cmcm", "property": "an insulator's band gap by Slater's half-occupation idea, a semilocal stand-in for GW", "method": {"name": "the DFT-1/2 method, starting from the crystal as relaxed in r²SCAN", "program": "VASP 6.6.1; Quantum ESPRESSO 7.5 for the free atoms' tabulated potentials", "run_in": "PBEsol-1/2", "in_general": "Ferreira, Marques and Teles's method (2008) adds to PBEsol the change in an atom's potential on losing half an electron, cut off to give the widest gap. It is self-consistent, without spin–orbit coupling. Against Tran and Blaha's measured gaps (2017), ours average 0.3 eV too wide for 32 semiconductors (at worst 1.0), and too narrow for five wide-gap oxides (0.5), seven wide-gap halides (1.0), and copper(I) oxide and halides (0.9). Quantum ESPRESSO's atomic code gives that change in the potential, and VASP the levels. Our own scripts trim the change, add it to the PAW data, choose the shells and radii, and find the band edges.", "caveats": ["Its base functional and its rule for d shells were kept here partly because the alternatives overshot measured gaps further, and this crystal may have been among those compared.", "Real samples have Mg and Ti partly exchanged. This is the fully ordered structure."]}, "structure": {"cell": {"a": 3.728, "b": 9.724, "c": 10.015}, "sites": [["Mg", "4c", 0, 0.196, 0.25], ["Ti", "8f", 0, 0.1328, 0.5672], ["O", "4c", 0, 0.7833, 0.25], ["O", "8f", 0, 0.0465, 0.113], ["O", "8f", 0, 0.3137, 0.0623]], "relaxed_in": "r²SCAN", "starting_structure": "a calculated one from the Materials Project"}, "values": {"band_gap_in_PBEsol-1/2_in_eV": 4.44, "excess_of_the_least_direct_gap_over_the_band_gap_in_PBEsol-1/2_in_eV": 0.06}, "notes_on_the_results": {"notes": ["Band gap in PBEsol-1/2, by VASP, on the structure that r²SCAN gave: 4.44 eV, indirect, from Γ to the zone-boundary point k = (0, 1, 0). The least direct gap is 4.50 eV, at Γ. Here k is in the reciprocal axes of the conventional cell.", "In plain PBEsol, the valence top's projection on the atoms' orbitals is 96% O p. Half an electron was taken from O 2p.", "The radius was scanned on a coarser k-mesh, where plain PBEsol gives a gap of 2.83 eV. With O 2p's potential cut off at 1.24, 1.45 and 1.70 Å, the gap is 4.21, 4.43 and 4.23 eV, so 1.46 Å was taken, at the peak of a curve through those.", "With the correction, the projection is 95% O p at the valence top, and 96% Ti d at the conduction bottom.", "Band gap in r²SCAN itself, by our DFT code in the ground state: 3.26 eV, indirect, from Γ to the zone-boundary point k = (0, 1, 0)."]}, "run_times": {"this_calculation": ["VASP, PBEsol-1/2 ground state and band-edge search, with the coarser runs that choose the correction (16 atoms, 48 k-points): 8.1 min on 16 vCPUs (AMD EPYC)."]}}